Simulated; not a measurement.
{"film": "amorphous Ga–Zn oxide (Ga:Zn = 1:2)", "defect": "an oxygen vacancy", "method": "Plane-wave PAW DFT in VASP 6.6.1, with the potentials In_d, Ga_d_GW, Zn, O and H, at 450 eV, in a periodic amorphous cell of about 72 metal atoms, made self-consistent at the one k-point (¼, ¼, ¼). Each run begins with a rough one in PBEsol, which in a charged cell gives a BRMIX warning, as it starts from neutral atoms. Every run is a single point at a structure that r²SCAN relaxed in our DFT code, in a cell that a learned potential had quenched. A defect's structure is a minimum from a search about one site. It needn't be the lowest there, nor its charge the stable one. The cell has one defect for about 100 O, and a uniform background cancels any charge. Its O are matched to the perfect film's by the least movement, which also names any vacant site, and a distance from the defect is from the nearest of that site and its H. r²SCAN and LAK are meta-GGAs, and HSE06 is a screened hybrid. A quadrupole coupling, as NMR sees it, is C_Q = eQV_zz/h, where V_zz is the largest principal value in size of the electric field gradient at the nucleus, with the atoms at rest and no spin. η is that tensor's asymmetry, from 0 to 1, and near 1 the sign of C_Q means little. Q is 2.85783 for ²H, −25.58 for ¹⁷O, 772 for ¹¹⁵In, 107 for ⁷¹Ga and 122 for ⁶⁷Zn, in mb (Pyykkö, Mol. Phys. 116, 1328, 2018), the last good to 8%. The cores are frozen, so their polarisation is left out. The atoms described are any H, any hydroxyl's O, the nearest metal to any H on metal and, where electrons are trapped, the nearby metal or pair of metals whose spheres gain most s electrons in r²SCAN. Beside an H, those must also match the metals that hold the electrons in our DFT code. If that leaves no O or no metal, the most changed one is added, which is that within 4 Å whose 1s level the defect moves most, up or down. In, Ga and Zn count as bonded to O within 2.65, 2.35 and 2.5 Å, and to H within 2.45, 2.2 and 2.25, and H to O within 1.3.", "film's_making": "The film is modelled by 7 cubic, periodic and stoichiometric cells of 156 atoms, with no surface and no hydrogen of their own. A learned potential cooled each from a melt, at 30 K/ps from 1,900 to 700 K, at no pressure. Most compositions were cooled more slowly, but those like this one then tend to crystallise. 1 more of this film's cells was dropped for beginning to crystallise. r²SCAN relaxed the cells to zero pressure, though a cube keeps a shear stress of about 1 GPa, and aged them: it put a vacancy (neutral, and +2) or a proton at each O, or a hydride beside each metal atom, relaxed, undid that and relaxed again, and kept any form that was over 0.04 eV lower with no O–O or metal–metal bond. A wider search can still find lower ones. A sputtered or ALD film isn't made so, and its structure may differ.", "known_errors": "Against PySCF's r²SCAN with all electrons in 11 small molecules, the gradients at In, Ga and Zn were on average 10 to 12% too small with the usual potentials, and 2 to 4% with semicore ones, which free the next s and p shells. With either they were about 4% too small at O, and 3% too large at H. In four cells of amorphous InGaZnO₄, semicore potentials raised In's by 10%, Ga's by 9% and Zn's by 4%. No value here is corrected for that. In five defects' cells with the usual potentials, a cutoff of 600 eV or four k-points moved an element's in r²SCAN by under 1% on average. No larger cell was tried, and no second code has repeated a film.", "lab_check": "Against seven measured couplings of Zn, Ga and O in crystalline oxides and hydroxides, r²SCAN's median miss was 20%, which misses our bar of 15%, LAK's 20% and HSE06's 18%. r²SCAN's were 20 to 26% too small at three Ga, 43% at the one Zn, and up to 17% too large at three O. With semicore potentials, which we tried afterwards, its median miss was 18%. We found none at In or H, or in a film.", "series": "Quadrupole couplings: oxygen vacancies in amorphous Ga–Zn oxide (Ga:Zn = 1:2)", "cell": {"name": "cell 7, site 107", "atoms_with_no_defect": "Ga24 Zn48 O84", "side_Å": 12.62, "film's_density_g/cm³": 5.14}, "charge": "+2", "metals_about_the_vacant_site_in_the_perfect_film": "GaZn2", "atoms_within_4_Å_of_the_defect_or_described_below,_by_their_numbers_in_this_cell,_xyz_in_Å": "the vacant site: 0.00 0.00 0.00; O 147: 1.24 1.32 0.09; Ga 18: 1.45 -0.11 1.27; O 150: 1.15 -1.81 0.76; Zn 40: -0.78 1.22 -2.17; Zn 32: 2.42 0.97 -1.49; O 93: -2.47 0.85 -1.48; O 96: 0.92 0.62 -2.81; Ga 15: 0.44 2.98 0.20; O 121: 0.86 0.18 2.95; O 95: -0.42 3.11 -1.43; O 108: -2.12 -0.75 2.68; O 135: 2.91 -0.92 -1.86; O 86: 0.50 -2.76 -2.32; Zn 51: 1.43 -1.26 -3.11; O 140: -0.36 3.25 1.79; O 90: 3.32 0.25 1.72; Ga 11: -0.70 -0.39 3.77; Zn 65: -3.21 2.17 -0.45", "about_this_form": ["A wider search in r²SCAN has since found a lower form at this site and charge.", "The perfect film here is a lower form of the cell, to which the search for this defect led."], "nuclei": [{"nucleus": "¹⁷O of atom 108", "is": "the most changed O within 4 Å", "neighbours_(and_how_many_O_each_metal_has)": "Ga at 1.83 Å (4 O), Ga at 1.84 Å (4 O), Zn at 2.13 Å (4 O)", "from_the_defect_Å": 3.5, "in_the_perfect_film": "Ga at 1.91 Å (4 O), Ga at 1.94 Å (5 O), Ga at 2.02 Å (4 O), Zn at 2.35 Å (4 O)", "moved_from_there_Å": 0.37, "in_the_perfect_film_in_r²SCAN": {"C_Q_MHz": 3.02, "η": 0.39}, "C_Q_MHz": {"r²SCAN": 5.39, "LAK": 4.95, "HSE06": 5.6}, "η": {"r²SCAN": 0.62, "LAK": 0.63, "HSE06": 0.64}}, {"nucleus": "⁷¹Ga of atom 11", "is": "the most changed metal within 4 Å", "neighbours": "O at 1.83, 1.85, 1.86 and 2.01 Å; nearest metal Zn at 3.15 Å", "from_the_defect_Å": 3.86, "in_the_perfect_film": "O at 1.82, 1.94, 1.99, 2.02 and 2.08 Å; nearest metal Ga at 2.87 Å", "moved_from_there_Å": 0.55, "in_the_perfect_film_in_r²SCAN": {"C_Q_MHz": -21.5, "η": 0.53}, "C_Q_MHz": {"r²SCAN": 25.0, "LAK": 25.1, "HSE06": 25.9}, "η": {"r²SCAN": 0.32, "LAK": 0.31, "HSE06": 0.32}}], "other_atoms_within_4_Å": {"columns": "the atom (and its neighbours), its distance from the defect in Å, C_Q in MHz in the perfect film in r²SCAN, the same here in r²SCAN, LAK and HSE06, and η here in r²SCAN", "rows": ["O 147 (Ga2Zn) 1.81 4.41 4.89 -4.57 5.07 0.98", "Ga 18 (4 O) 1.92 30.7 25.1 25.1 26.2 0.42", "O 150 (Ga2, was Ga2Zn) 2.27 5.08 -6.63 -6.25 -6.86 0.36", "Zn 40 (4 O) 2.61 -36.1 -35.0 -35.1 -37.0 0.60", "Zn 32 (4 O) 3.00 21.6 25.1 25.5 25.4 0.39", "O 93 (Zn3, was Zn4) 3.01 2.04 2.98 2.83 3.09 0.56", "O 96 (Zn4) 3.02 2.98 -1.26 -1.22 -1.28 0.18", "Ga 15 (4 O) 3.02 15.1 18.4 18.4 19.3 0.70", "O 121 (Ga2Zn, was Ga2Zn2) 3.08 -1.63 5.49 5.12 5.68 0.54", "O 95 (Ga2Zn) 3.45 4.95 4.44 4.19 4.62 0.46", "O 135 (GaZn2) 3.57 3.75 3.21 2.89 3.39 0.51", "O 86 (GaZn2) 3.64 4.41 5.05 4.77 5.19 0.60", "Zn 51 (4 O) 3.65 -17.8 -17.6 -17.8 -18.3 0.36", "O 140 (GaZn2) 3.73 3.48 5.18 4.80 5.37 0.80", "O 90 (Ga2Zn2, was GaZn2) 3.75 5.73 2.92 2.79 3.02 0.83", "Zn 65 (4 O) 3.90 23.8 -29.2 -29.3 -30.8 0.76"]}, "run_times": ["r²SCAN ground state, with core levels and field gradients, in VASP, 2 runs (155 to 156 atoms): 368 to 379 s each on 16 vCPUs (AMD EPYC).", "LAK ground state, with core levels and field gradients, in VASP (155 atoms): 347 s on 16 vCPUs (Intel Xeon).", "HSE06 ground state, with core levels and field gradients, in VASP (155 atoms): 3,831 s on 16 vCPUs (AMD EPYC)."]}